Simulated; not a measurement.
{"formula": "SrMgAu2Zn", "space_group": "I-4m2", "property": "Mössbauer parameters", "of": {"nucleus": "197Au"}, "method": {"name": "r²SCAN", "program": "dft", "known_error": "Those of linear gold(I) were 11 to 38% too small, and those of square-planar gold(III) up to 1.9 mm/s off, most of all where the measured one is near zero."}, "notes": ["Spin–orbit coupling is left out, which can move the gradients at and beside Au. In our tests it moved some heavy elements' by next to nothing, and Bi's in Bi₂Se₃ by over half.", "The line was fitted to shifts from −1.47 to +2.45 mm/s, so one outside that range may be further off."], "values": {"sites": {"Au": {"isomer_shift_mm_per_s": null, "quadrupole_splitting_mm_per_s": -1.86, "Vzz_1e21_V_per_m2": -16.5, "asymmetry": 0.63, "Vzz_axis": "along c (towards a neighbouring Au)"}}}, "structure": {"cell": {"a": 4.258, "c": 12.293}, "sites": [["Sr", "2a", 0, 0, 0], ["Mg", "2c", 0, 0.5, 0.25], ["Au", "4e", 0, 0, 0.3843], ["Zn", "2d", 0, 0.5, 0.75]], "relaxed_in": "r²SCAN", "starting_structure": "a calculated one from the Open Quantum Materials Database"}, "ground_state": {"method": "r²SCAN", "program": "dft", "energy_above_hull_meV_per_atom": 8, "magnetic_order": "none"}, "notes_on_the_results": {"notes": ["The parameters are for atoms at rest. Velocities are for the γ ray of 77.3 keV. The splitting has the sign of eQVzz, for the ground level's tabulated quadrupole moment Q of +547 mb (Stone, IAEA, INDC(NDS)-0833, 2021).", "At Au the isomer shift comes out as +5.78 mm/s.", "By Löwdin's projections in the DFT code, Au's d orbitals hold 9.77 electrons, and dxy + dx²−y² − (dxz + dyz)/2 − dz² is 0.00, with z along the axis of Vzz. These counts move charge from anions to cations, so they compare only between sites with like neighbours, and to about 0.03 electron. A positive imbalance makes Vzz more positive, but uneven p orbitals, which aren't counted, often outweigh it.", "The isomer shift is against a source in Pt, from the density at the nucleus by a straight line that is fitted to the measured shifts of 12 sites. It misses those by nearly a fifth of their range, so the shift isn't given as a value."]}, "run_times": {"this_property": ["r²SCAN single point with electric field gradients (5 atoms, 4,000 k-points): 72 s on 4 vCPUs (Intel Xeon).", "r²SCAN single point with electric field gradients on a coarser k-mesh as a check (5 atoms, 1,728 k-points): 33 s on 4 vCPUs (Intel Xeon).", "r²SCAN single point (5 atoms, 800 k-points): 17 s on 4 vCPUs (AMD EPYC).", "Together these used 8.1 vCPU-minutes."]}}